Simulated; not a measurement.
{"stack_from_the_bottom_up": "Ru(0001) | NiAl(110)", "subject": "The electrical resistance and the adhesion of a clean, sharp join of two conductors, as at the floor of a via in a chip's wiring.", "series": ["Sharp joins of NiAl and Ru (what changes is their faces or their orientation, and with those the strains of the match)", "Sharp joins with Ru(0001) (what changes is the other conductor, and with it the match of the lattices)", "Sharp joins with NiAl(110) (what changes is the other conductor, and with it the match of the lattices)"], "method": {"structure": "Plane-wave PAW r²SCAN in our DFT code, at 0 K, with a smooth cutoff centred on 480 eV and no spin–orbit coupling. The slab has 135 atoms and 82 Å², with vacuum beyond it and a dipole correction. Its crystals share one plane lattice, at which each bulk was relaxed along the normal. Each lead's outer planes keep that bulk's spacing, and the upper ones move as one block. The rest was relaxed with 10 k-points in the plane and 0.2 eV of Gaussian smearing, without spin.", "search": "The learned potentials PET-MAD-XS and PET-MAD proposed forms, in 360 relaxations and short anneals. Those varied each crystal's translation and twin, and the number of each lead's atoms at its face (by whole formula units), which come from or go to its bulk. 2 of 2 independent searches ended within 0.01 J/m² of PET-MAD's lowest. r²SCAN relaxed 2 forms, and the lowest that kept both leads' crystals whole is given. The faces, their terminations and orientation, and the repeat were chosen, and not searched. The interfaces were kept sharp, so mixing and reaction weren't tried.", "resistance": "Landauer transmission at zero bias between two semi-infinite perfect crystals, from plane-wave PAW DFT in our DFT code, in r²SCAN, PBEsol and LAK (the meta-GGA of Lebeda, Aschebrock and Kümmel), all on one structure. The junction's potential comes from a slab of 270 atoms, with about 15 Å or more of each crystal, k-points that span 38 Å or more, a Gaussian smearing of 0.1 eV and no search for lower electronic states. Each crystal's potential comes from a bulk run of its own. The plane waves fade out smoothly around 480 eV in r²SCAN, 360 eV in PBEsol and 570 eV in LAK. The conductance per area, G, is averaged over the electrons' energies at 300 K, with the atoms at rest, and is summed over 58 inequivalent k-points in r²SCAN, on a fixed mesh of 14×8. With G₁ and G₂ the perfect crystals' ballistic conductances, the specific resistance is 1/G − (1/G₁ + 1/G₂)/2, a formula that takes the arriving electrons' directions to be randomised. 1 fΩ m² is 10⁻¹⁵ Ω m².", "adhesion": "The work of adhesion parts two materials. A bare lead is left with a perfect, pure face, for which any atoms come from or go to its bulk. Each half keeps the stack's plane lattice, and was shaken and relaxed by r²SCAN, with no search for reconstructions. The energies are single points with 22 k-points and 0.15 eV of smearing, extrapolated to none, each with a search for lower electronic states, which tries other magnetic orders in r²SCAN only. PBEsol and RPBE use r²SCAN's structures, scaled evenly to their own mean volume of the two leads."}, "checks_and_errors": {"resistance": "This method missed its lab check. On sharp joins of 27 pairs of elemental metals, the main method differed from the resistances measured in cold, mostly sputtered multilayers by a factor of 1.8 on average, with 16 too high, and several off by over threefold. A magnet counted by a quarter of the sum of its two spins' resistances. Without the 4 pairs that mix most in those samples the mean factor was 1.6. Where two pairs' measurements differ by over 75%, it ordered them rightly 83% of the time. Through a layer of h-BN it was many orders of magnitude under the one measurement, whose transferred sheet may not have been in clean contact. We found no usable measurement for a conducting liner, a residue or a compound's join. As a second code, SIESTA with TBtrans repeated 88 of our smaller junctions in PBEsol, on the same structures and by the same formula. Of those, 53 had a liner or residue, and 81 were drawn at random. It gave no result on 2 more. It hadn't finished 2 more. Our DFT code's whole resistance differed from SIESTA's by a median 1.9%, and by at most 17%.", "adhesion": "Works of adhesion missed our lab check, on 12 similar pairs, nearly all with Cu. Clean cells at 0 K differed from the measurements, most of which were made hot, by 99% of their size on average (10 too high).", "our_tests_of_these_stacks": "In 12 stacks, longer leads with refined k-points moved the resistance by under 4%, but by 9% through graphene. In eight, denser k-points moved the work by under 1%. Relaxing 4 Å more of each lead moved the work by up to 3%, and the resistance by up to 4% in six joins and by 5, 9 and 21% through three crystalline films. In 12 joins drawn at random, a search of twice the effort from another seed found a form over 0.01 J/m² lower once, by 0.02 J/m². Another orientation can change both values far more. ", "limits": "A real join is often rough, mixed or contaminated. A small repeat has no widely spaced misfit dislocations, and fixes the crystals' orientation and strain."}, "layers_in_r²SCAN": {"lower Ru": {"crystal": "hcp", "surface_cells": 13, "principal_strains_in_the_plane_percent": [0.4, -1.1], "strain_along_the_normal_percent": 0.2}, "upper NiAl": {"crystal": "CsCl type", "surface_cells": 7, "principal_strains_in_the_plane_percent": [1.1, -0.4], "strain_along_the_normal_percent": -0.4, "least_angle_between_its_closest_rows_and_those_of_the_crystal_below_deg": 0}, "atoms_added_to_the_lower_and_the_upper_lead's_perfect_face": [0, 0]}, "resistance": {"by_method": {"r²SCAN": {"specific_resistance_fOhm_m2": 1.3, "conductance_per_fOhm_m2": 0.4796, "perfect_crystal's_ballistic_conductance_per_fOhm_m2": {"lower Ru": 1.69, "upper NiAl": 1.03}, "percent_of_channels_reflected": {"lower Ru": 71.6, "upper NiAl": 53.4}, "percent_that_must_reflect_for_want_of_a_channel_at_the_same_wavevector_of_this_cell": {"lower Ru": 39.0, "upper NiAl": 0.0}, "change_in_the_resistance_on_every_other_k_point_percent": 1.3}, "PBEsol": {"specific_resistance_fOhm_m2": 1.3, "conductance_per_fOhm_m2": 0.4795, "perfect_crystal's_ballistic_conductance_per_fOhm_m2": {"lower Ru": 1.68, "upper NiAl": 1.03}, "percent_of_channels_reflected": {"lower Ru": 71.5, "upper NiAl": 53.6}, "percent_that_must_reflect_for_want_of_a_channel_at_the_same_wavevector_of_this_cell": {"lower Ru": 39.0, "upper NiAl": 0.0}, "change_in_the_resistance_on_every_other_k_point_percent": 1.2}, "LAK": {"specific_resistance_fOhm_m2": 1.3, "conductance_per_fOhm_m2": 0.4811, "perfect_crystal's_ballistic_conductance_per_fOhm_m2": {"lower Ru": 1.7, "upper NiAl": 1.02}, "percent_of_channels_reflected": {"lower Ru": 71.7, "upper NiAl": 53.0}, "percent_that_must_reflect_for_want_of_a_channel_at_the_same_wavevector_of_this_cell": {"lower Ru": 40.0, "upper NiAl": 0.0}, "change_in_the_resistance_on_every_other_k_point_percent": 1.1}}, "range_across_methods_as_percent_of_their_mean": 0.7, "what_it_adds_to_a_via_of_10_by_10_nm_in_r²SCAN_ohm": 13.0, "specific_resistance_if_the_join_scattered_every_electron_at_random_from_r²SCAN's_leads_fOhm_m2": 0.782}, "adhesion": {"lower Ru | upper NiAl": {"work_of_adhesion_J_m2": {"r²SCAN": 4.1, "PBEsol": 4.31, "RPBE": 3.41}, "work_functions_of_the_parted_faces_in_r²SCAN_eV": {"lower half": 4.97, "upper half": 4.85}}}, "with_copper_for_comparison": {"Cu(111) | Ru(0001)": {"specific_resistance_fOhm_m2": {"r²SCAN": 1.05, "PBEsol": 1.06, "LAK": 1.04}, "work_of_adhesion_J_m2": {"r²SCAN": 3.33, "PBEsol": 3.56, "RPBE": 2.57}}, "Cu(111) | NiAl(110)": {"specific_resistance_fOhm_m2": {"r²SCAN": 0.364, "PBEsol": 0.358, "LAK": 0.374}, "work_of_adhesion_J_m2": {"r²SCAN": 2.78, "PBEsol": 2.93, "RPBE": 2.12}}}, "bonds_and_charges_in_r²SCAN": {"lower Ru | upper NiAl": {"spacing_of_the_two_first_layers_A": 2.19, "their_ranges_of_heights_A": [0.11, 0.11], "pairs_of_the_two_materials": {"Ru-Al": {"shortest_A": 2.53, "within_3.19_A": {"per_nm2": 25.7, "mean_A": 2.7}}, "Ru-Ni": {"shortest_A": 2.55, "within_3.3_A": {"per_nm2": 26.9, "mean_A": 2.76}}}, "atoms_at_the_interface": {"lower Ru": {"Ru": {"atoms": 13, "mean_bader_charge_e": -0.34}}, "upper NiAl": {"Ni": {"atoms": 7, "mean_bader_charge_e": -1.41}, "Al": {"atoms": 7, "mean_bader_charge_e": 1.95}}}}, "the leads' deeper relaxed planes": {"lower Ru": {"Ru": {"atoms": 26, "mean_bader_charge_e": 0.01}}, "upper NiAl": {"Ni": {"atoms": 14, "mean_bader_charge_e": -1.9}, "Al": {"atoms": 14, "mean_bader_charge_e": 1.93}}}, "net_bader_charge_e_per_nm2": {"lower Ru": -5.1, "upper NiAl": 5.1}}, "structure": {"about": "The relaxed slab. Its first 26 atoms and its next 28 are perfect crystal, which the lower and the upper lead continue.", "cell_A": [[7.0848, 0.0, 0.0], [2.4468, 11.5406, 0.0], [0.0, 0.0, 32.0]], "atoms_A": [["Ru", 0.003, 0.0, 8.635], ["Ru", 6.562, 2.663, 8.635], ["Ru", 6.037, 5.327, 8.635], ["Ru", 5.512, 7.99, 8.635], ["Ru", 4.986, 10.653, 8.635], ["Ru", 2.014, 1.776, 8.635], ["Ru", 1.489, 4.439, 8.635], ["Ru", 8.048, 7.102, 8.635], ["Ru", 7.523, 9.765, 8.635], ["Ru", 4.551, 0.888, 8.635], ["Ru", 4.026, 3.551, 8.635], ["Ru", 3.5, 6.214, 8.635], ["Ru", 2.975, 8.878, 8.635], ["Ru", 3.465, 10.357, 6.5], ["Ru", 0.493, 1.479, 6.5], ["Ru", 7.052, 4.143, 6.5], ["Ru", 6.527, 6.806, 6.5], ["Ru", 6.001, 9.469, 6.5], ["Ru", 3.029, 0.592, 6.5], ["Ru", 2.504, 3.255, 6.5], ["Ru", 1.979, 5.918, 6.5], ["Ru", 8.538, 8.581, 6.5], ["Ru", 8.013, 11.244, 6.5], ["Ru", 5.041, 2.367, 6.5], ["Ru", 4.515, 5.03, 6.5], ["Ru", 3.99, 7.694, 6.5], ["Ni", 8.726, 8.49, 23.235], ["Ni", 3.942, 0.247, 23.235], ["Ni", 1.605, 3.544, 23.235], ["Ni", 6.352, 6.841, 23.235], ["Ni", 4.015, 10.138, 23.235], ["Ni", 6.316, 1.895, 23.235], ["Ni", 3.979, 5.192, 23.235], ["Al", 8.744, 10.963, 23.235], ["Al", 3.96, 2.72, 23.235], ["Al", 1.623, 6.017, 23.235], ["Al", 6.371, 9.314, 23.235], ["Al", 1.587, 1.071, 23.235], ["Al", 6.334, 4.368, 23.235], ["Al", 3.997, 7.665, 23.235], ["Ni", 7.558, 10.138, 25.252], ["Ni", 2.773, 1.895, 25.252], ["Ni", 7.521, 5.192, 25.252], ["Ni", 5.184, 8.49, 25.252], ["Ni", 0.4, 0.247, 25.252], ["Ni", 5.147, 3.544, 25.252], ["Ni", 2.81, 6.841, 25.252], ["Al", 5.129, 1.071, 25.252], ["Al", 2.792, 4.368, 25.252], ["Al", 7.539, 7.665, 25.252], ["Al", 5.202, 10.963, 25.252], ["Al", 7.503, 2.72, 25.252], ["Al", 5.165, 6.017, 25.252], ["Al", 2.828, 9.314, 25.252], ["Ru", 3.491, 10.421, 15.003], ["Ru", 0.514, 1.469, 14.964], ["Ru", 7.01, 4.16, 15.008], ["Ru", 6.488, 6.796, 15.071], ["Ru", 6.02, 9.492, 15.019], ["Ru", 3.065, 0.651, 14.967], ["Ru", 2.475, 3.225, 14.962], ["Ru", 1.933, 5.915, 15.035], ["Ru", 8.535, 8.616, 15.056], ["Ru", 8.055, 11.252, 14.996], ["Ru", 5.038, 2.412, 14.971], ["Ru", 4.468, 4.987, 15.013], ["Ru", 3.971, 7.703, 15.038], ["Ru", 0.008, -0.005, 12.875], ["Ru", 6.559, 2.663, 12.901], ["Ru", 6.013, 5.334, 12.919], ["Ru", 5.504, 7.998, 12.932], ["Ru", 5.003, 10.645, 12.914], ["Ru", 2.009, 1.767, 12.868], ["Ru", 1.468, 4.45, 12.914], ["Ru", 8.033, 7.105, 12.942], ["Ru", 7.528, 9.766, 12.907], ["Ru", 4.566, 0.878, 12.896], ["Ru", 4.005, 3.55, 12.888], ["Ru", 3.48, 6.228, 12.933], ["Ru", 2.977, 8.873, 12.939], ["Ru", 3.472, 10.349, 10.771], ["Ru", 0.488, 1.48, 10.762], ["Ru", 7.047, 4.148, 10.779], ["Ru", 6.522, 6.807, 10.787], ["Ru", 6.002, 9.467, 10.776], ["Ru", 3.036, 0.587, 10.763], ["Ru", 2.495, 3.26, 10.771], ["Ru", 1.973, 5.926, 10.788], ["Ru", 8.541, 8.576, 10.782], ["Ru", 8.012, 11.24, 10.765], ["Ru", 5.042, 2.368, 10.767], ["Ru", 4.506, 5.036, 10.782], ["Ru", 3.987, 7.698, 10.787], ["Ni", 5.172, 3.618, 17.225], ["Ni", 2.809, 6.892, 17.248], ["Ni", 7.524, 10.077, 17.219], ["Ni", 2.754, 1.922, 17.208], ["Ni", 7.533, 5.279, 17.242], ["Ni", 5.206, 8.455, 17.234], ["Ni", 0.335, 0.209, 17.205], ["Al", 5.174, 6.057, 17.205], ["Al", 2.823, 9.291, 17.177], ["Al", 5.079, 1.059, 17.139], ["Al", 2.814, 4.438, 17.161], ["Al", 7.553, 7.671, 17.222], ["Al", 5.149, 10.924, 17.138], ["Al", 7.504, 2.763, 17.15], ["Ni", 3.995, 5.19, 19.218], ["Ni", 8.725, 8.512, 19.241], ["Ni", 3.901, 0.255, 19.161], ["Ni", 1.622, 3.55, 19.173], ["Ni", 6.358, 6.846, 19.249], ["Ni", 3.988, 10.159, 19.198], ["Ni", 6.301, 1.902, 19.152], ["Al", 4.0, 7.677, 19.227], ["Al", 8.71, 10.969, 19.197], ["Al", 3.96, 2.728, 19.178], ["Al", 1.64, 6.029, 19.226], ["Al", 6.352, 9.322, 19.22], ["Al", 1.56, 1.078, 19.172], ["Al", 6.352, 4.379, 19.207], ["Ni", 2.815, 6.844, 21.234], ["Ni", 7.555, 10.145, 21.231], ["Ni", 2.768, 1.895, 21.215], ["Ni", 7.524, 5.192, 21.228], ["Ni", 5.186, 8.491, 21.235], ["Ni", 0.391, 0.257, 21.221], ["Ni", 5.148, 3.537, 21.22], ["Al", 2.83, 9.325, 21.229], ["Al", 5.12, 1.073, 21.201], ["Al", 2.792, 4.365, 21.219], ["Al", 7.543, 7.67, 21.237], ["Al", 5.195, 10.97, 21.213], ["Al", 7.501, 2.72, 21.204], ["Al", 5.166, 6.014, 21.234]]}, "run_times": ["r²SCAN relaxation of a bulk crystal, in our DFT code, 2 runs (2 atoms): 6 to 8 s each on 8 vCPUs (AMD EPYC).", "r²SCAN relaxation of the bulk crystals on their common plane lattice, in our DFT code (2 atoms): 73 s on 16 vCPUs (AMD EPYC).", "search for the stack's forms with the learned potentials PET-MAD-XS and PET-MAD, 2 runs (135 atoms): 444 to 455 s each on 16 vCPUs (Intel Xeon).", "r²SCAN relaxation of the stack, in our DFT code (135 atoms): 19 s on one H200.", "r²SCAN relaxation of the stack, in our DFT code (135 atoms): 22 s on one H100.", "r²SCAN single point, in our DFT code, 3 runs (65 to 135 atoms): 27 to 69 s each on one H200.", "r²SCAN relaxation of one of the parted halves, in our DFT code, 2 runs (65 to 70 atoms): 13 to 15 s each on one H200.", "PBEsol relaxation of a bulk crystal, in our DFT code (2 atoms): 10 s on 16 vCPUs (AMD EPYC).", "PBEsol relaxation of a bulk crystal, in our DFT code (2 atoms): 8 s on 8 vCPUs (AMD EPYC).", "PBEsol single point, in our DFT code, 3 runs (65 to 135 atoms): 14 to 35 s each on one H200.", "RPBE relaxation of a bulk crystal, in our DFT code (2 atoms): 13 s on 16 vCPUs (AMD EPYC).", "RPBE relaxation of a bulk crystal, in our DFT code (2 atoms): 11 s on 8 vCPUs (AMD EPYC).", "RPBE single point, in our DFT code, 3 runs (65 to 135 atoms): 15 to 33 s each on one H200.", "r²SCAN transmission in our DFT code (270 atoms): 137 s on one H200.", "PBEsol transmission in our DFT code (270 atoms): 102 s on one H200.", "LAK transmission in our DFT code (270 atoms): 160 s on one H200."]}